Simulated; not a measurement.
{"formula": "Mg(BF4)2", "space_group": "C2/m", "property": "electric field gradients and quadrupole couplings", "method": {"name": "r²SCAN+rVV10", "program": "dft", "known_error": "In our tests on 74 crystals, 83 quadrupole couplings of various elements lay typically 10% from the measured ones, and within 25% four times in five, though small ones can be far off."}, "notes": ["The gradients are for atoms at rest. Vzz is the tensor's principal value of largest size. A coupling is the size of eQVzz/h, for the isotope's tabulated quadrupole moment Q (Stone, IAEA, INDC(NDS)-0833, 2021). A site's number counts its element's sites in the structure's order.", "The remaining notes are on the crystal's structure and ground state.", "The gap of a halide in r²SCAN+rVV10 is typically 25 to 35% too narrow, by our tests."], "values": {"sites": {"Mg": {"Vzz_1e21_V_per_m2": 0.47, "asymmetry": 0.64, "isotope": "25Mg", "quadrupole_coupling_size_MHz": 2.26, "highest_NQR_line_MHz": 0.635}, "B": {"Vzz_1e21_V_per_m2": -0.79, "asymmetry": 0.05, "Vzz_axis": "towards a neighbouring F", "isotope": "11B", "quadrupole_coupling_size_MHz": 0.772, "highest_NQR_line_MHz": 0.386}, "F1": {"Vzz_1e21_V_per_m2": 16.9, "asymmetry": 0.0}, "F2": {"Vzz_1e21_V_per_m2": 15.2, "asymmetry": 0.02}, "F3": {"Vzz_1e21_V_per_m2": 16.7, "asymmetry": 0.05}}}, "structure": {"cell": {"a": 8.75, "b": 5.094, "c": 5.433, "beta": 89.83}, "sites": [["Mg", "2a", 0, 0, 0], ["B", "4i", 0.3407, 0, 0.2979], ["F", "4i", 0.2017, 0, 0.1639], ["F", "4i", 0.3171, 0, 0.543], ["F", "8j", 0.0748, 0.2758, 0.777]], "relaxed_in": "r²SCAN+rVV10", "starting_structure": "a calculated one, made by putting other elements into a structure from the Materials Project or the Crystallography Open Database and relaxing it with the learned potential PET-OMat"}, "ground_state": {"method": "r²SCAN+rVV10", "program": "dft", "energy_above_hull_meV_per_atom": 0, "magnetic_order": "none"}, "notes_on_the_results": {"notes": ["By Löwdin's projections, B's p orbital along the axis of Vzz holds 0.52 electrons, and the two across it 0.50 each on average. These counts move charge from anions to cations, so they compare only between sites with like neighbours, and to about 0.03 electron. In our tests an imbalance of under 0.2 electron followed the gradient poorly."]}, "run_times": {"this_property": ["r²SCAN+rVV10 single point with electric field gradients (11 atoms, 300 k-points): 4 s on 16 vCPUs (AMD EPYC).", "r²SCAN+rVV10 single point (11 atoms, 300 k-points): 6 s on 16 vCPUs (AMD EPYC).", "Together these used 2.7 vCPU-minutes."]}}